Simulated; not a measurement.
{"formula": "CdRuO4", "space_group": "P2/c", "property": "band gap", "method": {"name": "HSE06, without phonons or spin–orbit coupling", "program": "dft", "known_error": "In our one test on a magnet of a 4d or 5d metal HSE06's gap was about 2 eV wider than the measured one, and in 44 magnetic insulators of 3d metals it missed by 0.7 eV on average."}, "notes": ["Whether the gap is direct is judged in the zone of the magnetic cell, which is twice as large as the crystal's primitive cell and folds its bands.", "An atomic sphere holds only a third to three quarters of a 4d or 5d ion's spin.", "The remaining notes are on the crystal's structure and ground state.", "r²SCAN can choose the wrong magnetic order, or give one to a crystal that really has none."], "caution": "Some of these results are doubtful; see the notes after them.", "values": {"band_gap_eV": 1.2, "gap_type": "indirect", "least_direct_gap_eV": 1.28, "sizes_of_the_largest_moments_within_atomic_spheres_μB": {"Ru": 0.88, "O": 0.15}}, "structure": {"cell": {"a": 4.997, "b": 5.704, "c": 5.188, "beta": 93.36}, "sites": [["Cd", "2e", 0, 0.1888, 0.25], ["Ru", "2f", 0.5, 0.6584, 0.25], ["O", "4g", 0.2472, 0.1446, 0.6239], ["O", "4g", 0.3064, 0.3928, 0.061]], "relaxed_in": "r²SCAN", "starting_structure": "a calculated one from the Open Quantum Materials Database"}, "ground_state": {"method": "r²SCAN", "program": "dft", "energy_above_hull_meV_per_atom": 77, "band_gap_eV": 0.09, "magnetic_order": "antiferromagnetic"}, "notes_on_the_results": {"notes": ["HSE06 can hold up moments and open a false gap in a compound of a 4d or 5d metal that is really a metal, as many ruthenates and molybdates are.", "The remaining notes are on the crystal's structure and ground state.", "In its magnetic order, a distortion strains the crystal by up to 0.4% and shifts atoms by up to 0.03 Å, which is averaged out in the structure that is given.", "The ground state leaves out spin–orbit coupling, which is strong on Ru, and can change or remove the moments, and with them the order and any gap."]}, "run_times": {"this_property": ["HSE06 single point with band energies, 2 runs (24 atoms, 24 k-points, spin-polarised): 51 s (bands at 8 k-points) and 74 s (bands at 14 k-points) on 16 vCPUs."]}}